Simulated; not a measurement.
{"series": "On surfaces of HfO₂ that end in a halide, Ga(CH₃)₃ hands one CH₃ to a metal atom, and leaves with one of the surface's halogen atoms", "what_changes": "the face or the site", "about": "These values are gathered from the members' own records, and the series may have further members that aren't given here. A pair of members is compared in the methods that have both. The methods disagree on it if two put it in opposite orders, each by more than any stated margin, and it's otherwise too close to tell if one is within that margin. Signs are counted likewise. A percentage is null where the mean size is within the margin. Agreement between methods doesn't show that they're right.", "quantities": [{"quantity": "the barrier from the lowest earlier minimum on the surface to the saddle, in eV", "methods_and_checks": ["A model of a step in thermal atomic layer etching. Materials and reagents are varied systematically, so this pair needn't be a known or workable etch. A star marks what is bound to the surface. Each gas is the one written molecule, though some would condense or form dimers, as those of Al and Ga do strongly. Plane-wave PAW DFT on slabs in the DFT code, with no zero-point terms. A learned potential proposed the structures, r²SCAN+rVV10 converged them, and any other method is a single point on those. This sort missed our check against the temperatures at which chlorosilanes begin to exchange Cl for F on fluoride powders, which tests only an order. Over 14 cases, the path's highest point over the free reagent in r²SCAN+rVV10 put 16 of 22 like pairs (73%) in the measured order, where the mark was 75% and chance gives 50%. No other reagent or sort of surface was tested. Si(CH₃)₄, which doesn't react, lay above SiCl₄ on 5 of the 5 fluorides that have both values, where the mark was 5 of 6. No single step's measured barrier was found. RPBE has no dispersion term, so can put a state that dispersion binds, as it does a large adsorbed molecule, far too high. The methods' agreement is therefore also counted without it. A search with twice the effort and another seed led DFT to a highest saddle or a product over 0.1 eV lower in 8 of 28 repeated cases (by up to 1.19 eV), and to another sort of outcome in 3. On bare oxides alone, it found a lower one in 4 of 7. "], "members": [{"member": "amorphous HfO₂ with 6.7 F per nm²", "note": "F* + Ga(CH₃)₃ → CH₃* + GaF(CH₃)₂. Ga goes to a terminal F of the same Hf atom. The Ga–F bond is already made at the path's start, and its forming may have a barrier. In r²SCAN+rVV10 this path's own products lie 0.8 eV above the saddle. No path was converged up to one of its minima, so a higher saddle may lie there. The whole face can rebuild to a lower form. Its starting surface lies 0.2 eV above its lowest form. Its own record lists a doubt. It counts from the gas bound at another site. ", "r²SCAN+rVV10": 1.37, "HSE06-D3(BJ)": 1.54, "rev-vdW-DF2": 1.28, "RPBE": 0.81, "ωB97M-V": 1.35}, {"member": "chlorinated monoclinic HfO₂(-111), with 9.2 Cl per nm²", "note": "Cl* + Ga(CH₃)₃ → CH₃* + GaCl(CH₃)₂. Ga goes to a bridging Cl of the same Hf atom. The path's last stretch only trades one Cl for another, and may not be needed. In r²SCAN+rVV10 another proposed path, which the kept run didn't follow, has a saddle 0.5 eV lower. It's on the prepared surface, which can rebuild to a lower form. Its own record lists a doubt. Its saddle is very loose, or another motion's.", "r²SCAN+rVV10": 1.5, "HSE06-D3(BJ)": 1.48, "rev-vdW-DF2": 1.41, "RPBE": 1.93, "ωB97M-V": 1.56}, {"member": "fluorinated monoclinic HfO₂(-111), with 18.3 F per nm²", "note": "F* + Ga(CH₃)₃ → CH₃* + GaF(CH₃)₂. Ga goes to a terminal F of the same Hf atom. In r²SCAN+rVV10 this path's own products lie 0.9 eV above the saddle. It's on the prepared surface, which can rebuild to a lower form. Its own record lists a doubt. ", "r²SCAN+rVV10": 0.65, "HSE06-D3(BJ)": 0.65, "rev-vdW-DF2": 0.65, "RPBE": 0.9, "ωB97M-V": 0.71}], "agreement": {"margin": 0.03, "all methods but RPBE": {"on_each_member's_sign": {"agree": 3, "disagree": 0}, "on_each_pair's_order": {"agree": 2, "disagree": 1}}, "all methods": {"on_each_member's_sign": {"agree": 3, "disagree": 0}, "on_each_pair's_order": {"agree": 1, "disagree": 2}}, "HSE06-D3(BJ) against r²SCAN+rVV10": {"on_each_member's_sign": {"agree": 3, "disagree": 0}, "on_each_pair's_order": {"agree": 2, "disagree": 1}, "mean_difference": 0.05, "mean_absolute_difference_as_percent_of_the_mean_size": 5.4, "mean_absolute_difference_in_changes_between_members_as_percent_of_their_mean_size": 22.4}, "rev-vdW-DF2 against r²SCAN+rVV10": {"on_each_member's_sign": {"agree": 3, "disagree": 0}, "on_each_pair's_order": {"agree": 3, "disagree": 0}, "mean_difference": -0.06, "mean_absolute_difference_as_percent_of_the_mean_size": 5.1, "mean_absolute_difference_in_changes_between_members_as_percent_of_their_mean_size": 10.6}, "ωB97M-V against r²SCAN+rVV10": {"on_each_member's_sign": {"agree": 3, "disagree": 0}, "on_each_pair's_order": {"agree": 3, "disagree": 0}, "mean_difference": 0.0333, "mean_absolute_difference_as_percent_of_the_mean_size": 4.0, "mean_absolute_difference_in_changes_between_members_as_percent_of_their_mean_size": 9.4}, "RPBE against r²SCAN+rVV10": {"on_each_member's_sign": {"agree": 3, "disagree": 0}, "on_each_pair's_order": {"agree": 2, "disagree": 1}, "mean_difference": 0.04, "mean_absolute_difference_as_percent_of_the_mean_size": 35.2, "mean_absolute_difference_in_changes_between_members_as_percent_of_their_mean_size": 116.5}}}, {"quantity": "the largest rise on the whole way from the reactants to the products, any desorption included, in eV", "methods_and_checks": ["A model of a step in thermal atomic layer etching. Materials and reagents are varied systematically, so this pair needn't be a known or workable etch. A star marks what is bound to the surface. Each gas is the one written molecule, though some would condense or form dimers, as those of Al and Ga do strongly. Plane-wave PAW DFT on slabs in the DFT code, with no zero-point terms. A learned potential proposed the structures, r²SCAN+rVV10 converged them, and any other method is a single point on those. This sort missed our check against the temperatures at which chlorosilanes begin to exchange Cl for F on fluoride powders, which tests only an order. Over 14 cases, the path's highest point over the free reagent in r²SCAN+rVV10 put 16 of 22 like pairs (73%) in the measured order, where the mark was 75% and chance gives 50%. No other reagent or sort of surface was tested. Si(CH₃)₄, which doesn't react, lay above SiCl₄ on 5 of the 5 fluorides that have both values, where the mark was 5 of 6. No single step's measured barrier was found. RPBE has no dispersion term, so can put a state that dispersion binds, as it does a large adsorbed molecule, far too high. The methods' agreement is therefore also counted without it. A search with twice the effort and another seed led DFT to a highest saddle or a product over 0.1 eV lower in 8 of 28 repeated cases (by up to 1.19 eV), and to another sort of outcome in 3. On bare oxides alone, it found a lower one in 4 of 7. "], "members": [{"member": "amorphous HfO₂ with 6.7 F per nm²", "note": "F* + Ga(CH₃)₃ → CH₃* + GaF(CH₃)₂. Ga goes to a terminal F of the same Hf atom. The Ga–F bond is already made at the path's start, and its forming may have a barrier. In r²SCAN+rVV10 this path's own products lie 0.8 eV above the saddle. No path was converged up to one of its minima, so a higher saddle may lie there. The whole face can rebuild to a lower form. Its starting surface lies 0.2 eV above its lowest form. Its own record lists a doubt. It counts from the gas bound at another site.", "r²SCAN+rVV10": 2.21, "HSE06-D3(BJ)": 2.26, "rev-vdW-DF2": 1.84, "RPBE": 1.18, "ωB97M-V": 2.22}, {"member": "chlorinated monoclinic HfO₂(-111), with 9.2 Cl per nm²", "note": "Cl* + Ga(CH₃)₃ → CH₃* + GaCl(CH₃)₂. Ga goes to a bridging Cl of the same Hf atom. The path's last stretch only trades one Cl for another, and may not be needed. In r²SCAN+rVV10 another proposed path, which the kept run didn't follow, has a saddle 0.5 eV lower. It's on the prepared surface, which can rebuild to a lower form. Its own record lists a doubt. Its saddle is very loose, or another motion's.", "r²SCAN+rVV10": 1.5, "HSE06-D3(BJ)": 1.48, "rev-vdW-DF2": 1.41, "RPBE": 2.16, "ωB97M-V": 1.56}, {"member": "fluorinated monoclinic HfO₂(-111), with 18.3 F per nm²", "note": "F* + Ga(CH₃)₃ → CH₃* + GaF(CH₃)₂. Ga goes to a terminal F of the same Hf atom. In r²SCAN+rVV10 this path's own products lie 0.9 eV above the saddle. It's on the prepared surface, which can rebuild to a lower form. In r²SCAN+rVV10 it is the leaving molecule's desorption (with any later settling of the surface), after the exchange, from the most strongly bound state that a separate search found, into which no path was calculated. Along the path alone it's 1.58 eV. Its own record lists a doubt.", "r²SCAN+rVV10": 1.99, "HSE06-D3(BJ)": 2.18, "rev-vdW-DF2": 1.96, "RPBE": 1.93, "ωB97M-V": 1.93}], "agreement": {"margin": 0.03, "all methods but RPBE": {"on_each_member's_sign": {"agree": 3, "disagree": 0}, "on_each_pair's_order": {"agree": 2, "disagree": 1}}, "all methods": {"on_each_member's_sign": {"agree": 3, "disagree": 0}, "on_each_pair's_order": {"agree": 0, "disagree": 3}}, "HSE06-D3(BJ) against r²SCAN+rVV10": {"on_each_member's_sign": {"agree": 3, "disagree": 0}, "on_each_pair's_order": {"agree": 3, "disagree": 0}, "mean_difference": 0.0733, "mean_absolute_difference_as_percent_of_the_mean_size": 4.6, "mean_absolute_difference_in_changes_between_members_as_percent_of_their_mean_size": 29.6}, "rev-vdW-DF2 against r²SCAN+rVV10": {"on_each_member's_sign": {"agree": 3, "disagree": 0}, "on_each_pair's_order": {"agree": 2, "disagree": 1}, "mean_difference": -0.163, "mean_absolute_difference_as_percent_of_the_mean_size": 8.6, "mean_absolute_difference_in_changes_between_members_as_percent_of_their_mean_size": 47.9}, "ωB97M-V against r²SCAN+rVV10": {"on_each_member's_sign": {"agree": 3, "disagree": 0}, "on_each_pair's_order": {"agree": 3, "disagree": 0}, "mean_difference": 0.00333, "mean_absolute_difference_as_percent_of_the_mean_size": 2.3, "mean_absolute_difference_in_changes_between_members_as_percent_of_their_mean_size": 16.9}, "RPBE against r²SCAN+rVV10": {"on_each_member's_sign": {"agree": 3, "disagree": 0}, "on_each_pair's_order": {"agree": 0, "disagree": 3}, "mean_difference": -0.143, "mean_absolute_difference_as_percent_of_the_mean_size": 30.7, "mean_absolute_difference_in_changes_between_members_as_percent_of_their_mean_size": 238.0}}}, {"quantity": "the saddle's energy from the gas, in eV", "methods_and_checks": ["A model of a step in thermal atomic layer etching. Materials and reagents are varied systematically, so this pair needn't be a known or workable etch. A star marks what is bound to the surface. Each gas is the one written molecule, though some would condense or form dimers, as those of Al and Ga do strongly. Plane-wave PAW DFT on slabs in the DFT code, with no zero-point terms. A learned potential proposed the structures, r²SCAN+rVV10 converged them, and any other method is a single point on those. This sort missed our check against the temperatures at which chlorosilanes begin to exchange Cl for F on fluoride powders, which tests only an order. Over 14 cases, the path's highest point over the free reagent in r²SCAN+rVV10 put 16 of 22 like pairs (73%) in the measured order, where the mark was 75% and chance gives 50%. No other reagent or sort of surface was tested. Si(CH₃)₄, which doesn't react, lay above SiCl₄ on 5 of the 5 fluorides that have both values, where the mark was 5 of 6. No single step's measured barrier was found. RPBE has no dispersion term, so can put a state that dispersion binds, as it does a large adsorbed molecule, far too high. The methods' agreement is therefore also counted without it. A search with twice the effort and another seed led DFT to a highest saddle or a product over 0.1 eV lower in 8 of 28 repeated cases (by up to 1.19 eV), and to another sort of outcome in 3. On bare oxides alone, it found a lower one in 4 of 7. "], "members": [{"member": "amorphous HfO₂ with 6.7 F per nm²", "note": "F* + Ga(CH₃)₃ → CH₃* + GaF(CH₃)₂. Ga goes to a terminal F of the same Hf atom. The Ga–F bond is already made at the path's start, and its forming may have a barrier. In r²SCAN+rVV10 this path's own products lie 0.8 eV above the saddle. No path was converged up to one of its minima, so a higher saddle may lie there. The whole face can rebuild to a lower form. Its starting surface lies 0.2 eV above its lowest form. Its own record lists a doubt. ", "r²SCAN+rVV10": 0.1, "HSE06-D3(BJ)": 0.21, "rev-vdW-DF2": 0.34, "RPBE": 1.18, "ωB97M-V": 0.07}, {"member": "chlorinated monoclinic HfO₂(-111), with 9.2 Cl per nm²", "note": "Cl* + Ga(CH₃)₃ → CH₃* + GaCl(CH₃)₂. Ga goes to a bridging Cl of the same Hf atom. The path's last stretch only trades one Cl for another, and may not be needed. In r²SCAN+rVV10 another proposed path, which the kept run didn't follow, has a saddle 0.5 eV lower. It's on the prepared surface, which can rebuild to a lower form. Its own record lists a doubt. Its saddle is very loose, or another motion's.", "r²SCAN+rVV10": 1.0, "HSE06-D3(BJ)": 0.87, "rev-vdW-DF2": 0.99, "RPBE": 2.16, "ωB97M-V": 1.02}, {"member": "fluorinated monoclinic HfO₂(-111), with 18.3 F per nm²", "note": "F* + Ga(CH₃)₃ → CH₃* + GaF(CH₃)₂. Ga goes to a terminal F of the same Hf atom. In r²SCAN+rVV10 this path's own products lie 0.9 eV above the saddle. It's on the prepared surface, which can rebuild to a lower form. Its own record lists a doubt.", "r²SCAN+rVV10": 0.06, "HSE06-D3(BJ)": 0.01, "rev-vdW-DF2": 0.23, "RPBE": 1.15, "ωB97M-V": 0.1}], "agreement": {"margin": 0.03, "all methods but RPBE": {"on_each_member's_sign": {"agree": 2, "disagree": 0, "too_close_to_tell": 1}, "on_each_pair's_order": {"agree": 2, "disagree": 0, "too_close_to_tell": 1}}, "all methods": {"on_each_member's_sign": {"agree": 2, "disagree": 0, "too_close_to_tell": 1}, "on_each_pair's_order": {"agree": 2, "disagree": 0, "too_close_to_tell": 1}}, "HSE06-D3(BJ) against r²SCAN+rVV10": {"on_each_member's_sign": {"agree": 2, "disagree": 0, "too_close_to_tell": 1}, "on_each_pair's_order": {"agree": 3, "disagree": 0}, "mean_difference": -0.0233, "mean_absolute_difference_as_percent_of_the_mean_size": 25.0, "mean_absolute_difference_in_changes_between_members_as_percent_of_their_mean_size": 25.5}, "rev-vdW-DF2 against r²SCAN+rVV10": {"on_each_member's_sign": {"agree": 3, "disagree": 0}, "on_each_pair's_order": {"agree": 3, "disagree": 0}, "mean_difference": 0.133, "mean_absolute_difference_as_percent_of_the_mean_size": 36.2, "mean_absolute_difference_in_changes_between_members_as_percent_of_their_mean_size": 26.6}, "ωB97M-V against r²SCAN+rVV10": {"on_each_member's_sign": {"agree": 3, "disagree": 0}, "on_each_pair's_order": {"agree": 2, "disagree": 0, "too_close_to_tell": 1}, "mean_difference": 0.01, "mean_absolute_difference_as_percent_of_the_mean_size": 7.8, "mean_absolute_difference_in_changes_between_members_as_percent_of_their_mean_size": 7.4}, "RPBE against r²SCAN+rVV10": {"on_each_member's_sign": {"agree": 3, "disagree": 0}, "on_each_pair's_order": {"agree": 2, "disagree": 0, "too_close_to_tell": 1}, "mean_difference": 1.11, "mean_absolute_difference_as_percent_of_the_mean_size": 287.1, "mean_absolute_difference_in_changes_between_members_as_percent_of_their_mean_size": 8.5}}}, {"quantity": "the adsorption energy, in eV", "methods_and_checks": ["A model of a step in thermal atomic layer etching. Materials and reagents are varied systematically, so this pair needn't be a known or workable etch. A star marks what is bound to the surface. Each gas is the one written molecule, though some would condense or form dimers, as those of Al and Ga do strongly. Plane-wave PAW DFT on slabs in the DFT code, with no zero-point terms. A learned potential proposed the structures, r²SCAN+rVV10 converged them, and any other method is a single point on those. This sort missed our check against the temperatures at which chlorosilanes begin to exchange Cl for F on fluoride powders, which tests only an order. Over 14 cases, the path's highest point over the free reagent in r²SCAN+rVV10 put 16 of 22 like pairs (73%) in the measured order, where the mark was 75% and chance gives 50%. No other reagent or sort of surface was tested. Si(CH₃)₄, which doesn't react, lay above SiCl₄ on 5 of the 5 fluorides that have both values, where the mark was 5 of 6. No single step's measured barrier was found. RPBE has no dispersion term, so can put a state that dispersion binds, as it does a large adsorbed molecule, far too high. The methods' agreement is therefore also counted without it. A search with twice the effort and another seed led DFT to a highest saddle or a product over 0.1 eV lower in 8 of 28 repeated cases (by up to 1.19 eV), and to another sort of outcome in 3. On bare oxides alone, it found a lower one in 4 of 7. "], "members": [{"member": "amorphous HfO₂ with 6.7 F per nm²", "note": "F* + Ga(CH₃)₃ → CH₃* + GaF(CH₃)₂. The gas is bound as an adduct, by its Ga to the surface's O. The whole face can rebuild to a lower form. Its starting surface lies 0.2 eV above its lowest form. Its own record lists a doubt.", "r²SCAN+rVV10": -1.27, "HSE06-D3(BJ)": -1.34, "rev-vdW-DF2": -0.93, "RPBE": 0.37, "ωB97M-V": -1.28}, {"member": "chlorinated monoclinic HfO₂(-111), with 9.2 Cl per nm²", "note": "Cl* + Ga(CH₃)₃ → CH₃* + GaCl(CH₃)₂. It's on the prepared surface, which can rebuild to a lower form. Its own record lists a doubt.", "r²SCAN+rVV10": -0.5, "HSE06-D3(BJ)": -0.61, "rev-vdW-DF2": -0.42, "RPBE": 0.23, "ωB97M-V": -0.54}, {"member": "fluorinated monoclinic HfO₂(-111), with 18.3 F per nm²", "note": "F* + Ga(CH₃)₃ → CH₃* + GaF(CH₃)₂. It's on the prepared surface, which can rebuild to a lower form. Its own record lists a doubt. ", "r²SCAN+rVV10": -0.58, "HSE06-D3(BJ)": -0.64, "rev-vdW-DF2": -0.42, "RPBE": 0.25, "ωB97M-V": -0.6}], "agreement": {"margin": 0.03, "all methods but RPBE": {"on_each_member's_sign": {"agree": 3, "disagree": 0}, "on_each_pair's_order": {"agree": 2, "disagree": 0, "too_close_to_tell": 1}}, "all methods": {"on_each_member's_sign": {"agree": 0, "disagree": 3}, "on_each_pair's_order": {"agree": 0, "disagree": 2, "too_close_to_tell": 1}}, "HSE06-D3(BJ) against r²SCAN+rVV10": {"on_each_member's_sign": {"agree": 3, "disagree": 0}, "on_each_pair's_order": {"agree": 2, "disagree": 0, "too_close_to_tell": 1}, "mean_difference": -0.08, "mean_absolute_difference_as_percent_of_the_mean_size": 10.2, "mean_absolute_difference_in_changes_between_members_as_percent_of_their_mean_size": 6.5}, "rev-vdW-DF2 against r²SCAN+rVV10": {"on_each_member's_sign": {"agree": 3, "disagree": 0}, "on_each_pair's_order": {"agree": 2, "disagree": 0, "too_close_to_tell": 1}, "mean_difference": 0.193, "mean_absolute_difference_as_percent_of_the_mean_size": 24.7, "mean_absolute_difference_in_changes_between_members_as_percent_of_their_mean_size": 33.8}, "ωB97M-V against r²SCAN+rVV10": {"on_each_member's_sign": {"agree": 3, "disagree": 0}, "on_each_pair's_order": {"agree": 3, "disagree": 0}, "mean_difference": -0.0233, "mean_absolute_difference_as_percent_of_the_mean_size": 3.0, "mean_absolute_difference_in_changes_between_members_as_percent_of_their_mean_size": 3.9}, "RPBE against r²SCAN+rVV10": {"on_each_member's_sign": {"agree": 0, "disagree": 3}, "on_each_pair's_order": {"agree": 0, "disagree": 2, "too_close_to_tell": 1}, "mean_difference": 1.07, "mean_absolute_difference_as_percent_of_the_mean_size": 136.2, "mean_absolute_difference_in_changes_between_members_as_percent_of_their_mean_size": 118.2}}}, {"quantity": "the reaction energy, in eV", "methods_and_checks": ["A model of a step in thermal atomic layer etching. Materials and reagents are varied systematically, so this pair needn't be a known or workable etch. A star marks what is bound to the surface. Each gas is the one written molecule, though some would condense or form dimers, as those of Al and Ga do strongly. Plane-wave PAW DFT on slabs in the DFT code, with no zero-point terms. A learned potential proposed the structures, r²SCAN+rVV10 converged them, and any other method is a single point on those. This sort missed our check against the temperatures at which chlorosilanes begin to exchange Cl for F on fluoride powders, which tests only an order. Over 14 cases, the path's highest point over the free reagent in r²SCAN+rVV10 put 16 of 22 like pairs (73%) in the measured order, where the mark was 75% and chance gives 50%. No other reagent or sort of surface was tested. Si(CH₃)₄, which doesn't react, lay above SiCl₄ on 5 of the 5 fluorides that have both values, where the mark was 5 of 6. No single step's measured barrier was found. RPBE has no dispersion term, so can put a state that dispersion binds, as it does a large adsorbed molecule, far too high. The methods' agreement is therefore also counted without it. A search with twice the effort and another seed led DFT to a highest saddle or a product over 0.1 eV lower in 8 of 28 repeated cases (by up to 1.19 eV), and to another sort of outcome in 3. On bare oxides alone, it found a lower one in 4 of 7. "], "members": [{"member": "amorphous HfO₂ with 6.7 F per nm²", "note": "F* + Ga(CH₃)₃ → CH₃* + GaF(CH₃)₂. The whole face can rebuild to a lower form. The surfaces before and after are each in the lowest form that was found with the ligand on that atom, and not the path's own. Any moves count from a rebuilt surface, 0.21 eV below the prepared one in r²SCAN+rVV10, in which the Hf atom has 5 F and 1 O as neighbours. An O and an F beside that atom have traded sites. Its own record lists a doubt.", "r²SCAN+rVV10": 0.98, "rev-vdW-DF2": 0.96, "RPBE": 1.01, "HSE06-D3(BJ)": 0.96, "ωB97M-V": 0.97}, {"member": "chlorinated monoclinic HfO₂(-111), with 9.2 Cl per nm²", "note": "No reliable value was found."}, {"member": "fluorinated monoclinic HfO₂(-111), with 18.3 F per nm²", "note": "F* + Ga(CH₃)₃ → CH₃* + GaF(CH₃)₂. It's on the prepared surface, which can rebuild to a lower form. Its own record lists a doubt.", "r²SCAN+rVV10": 1.0, "HSE06-D3(BJ)": 0.93, "rev-vdW-DF2": 0.96, "RPBE": 1.09, "ωB97M-V": 0.97}], "agreement": {"margin": 0.03, "all methods but RPBE": {"on_each_member's_sign": {"agree": 2, "disagree": 0}, "on_each_pair's_order": {"agree": 0, "disagree": 0, "too_close_to_tell": 1}}, "all methods": {"on_each_member's_sign": {"agree": 2, "disagree": 0}, "on_each_pair's_order": {"agree": 0, "disagree": 0, "too_close_to_tell": 1}}, "rev-vdW-DF2 against r²SCAN+rVV10": {"on_each_member's_sign": {"agree": 2, "disagree": 0}, "on_each_pair's_order": {"agree": 0, "disagree": 0, "too_close_to_tell": 1}, "mean_difference": -0.03, "mean_absolute_difference_as_percent_of_the_mean_size": 3.0, "mean_absolute_difference_in_changes_between_members_as_percent_of_their_mean_size": null}, "HSE06-D3(BJ) against r²SCAN+rVV10": {"on_each_member's_sign": {"agree": 2, "disagree": 0}, "on_each_pair's_order": {"agree": 0, "disagree": 0, "too_close_to_tell": 1}, "mean_difference": -0.045, "mean_absolute_difference_as_percent_of_the_mean_size": 4.5, "mean_absolute_difference_in_changes_between_members_as_percent_of_their_mean_size": null}, "ωB97M-V against r²SCAN+rVV10": {"on_each_member's_sign": {"agree": 2, "disagree": 0}, "on_each_pair's_order": {"agree": 0, "disagree": 0, "too_close_to_tell": 1}, "mean_difference": -0.02, "mean_absolute_difference_as_percent_of_the_mean_size": 2.0, "mean_absolute_difference_in_changes_between_members_as_percent_of_their_mean_size": null}, "RPBE against r²SCAN+rVV10": {"on_each_member's_sign": {"agree": 2, "disagree": 0}, "on_each_pair's_order": {"agree": 0, "disagree": 0, "too_close_to_tell": 1}, "mean_difference": 0.06, "mean_absolute_difference_as_percent_of_the_mean_size": 6.1, "mean_absolute_difference_in_changes_between_members_as_percent_of_their_mean_size": null}}}]}